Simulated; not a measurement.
{"title": "A matched pair for the selective deposition of HfO₂: HfCl₄, with SiMe₂Cl₂ as the inhibitor, on W(110) and on Si₃N₄", "precursor": "HfCl₄ [hafnium tetrachloride]", "inhibitor": "SiMe₂Cl₂ [dichlorodimethylsilane]", "series": ["Selective deposition: each precursor, after SiMe₂Cl₂ [dichlorodimethylsilane], on two surfaces. The first is bare W(110), and the second is amorphous Si₃N₄ with 4.3 NH₂ and 4.3 NH per nm²", "Selective deposition: HfCl₄ [hafnium tetrachloride], after each inhibitor, on two surfaces. The first is bare W(110), and the second is amorphous Si₃N₄ with 4.3 NH₂ and 4.3 NH per nm²"], "method": "Plane-wave PAW DFT, on periodic slabs. Learned potentials quenched any glass and proposed the poses and paths, and r²SCAN+rVV10 refined the lowest, so it gives the structures, bond lengths and charges. The other functionals' energies are single points on those structures, with hybrids only where the slab has a gap. A lower pose or path may exist, and only a few sorts of first reaction were searched. On a layer those were up to three sorts at what is left of the surface, and one attack on the inhibitor.", "known_errors": "Such calculations failed our test of whether they predict a measured selectivity. A kinetic rule, which we fixed beforehand, turned their energies into a call of growth on one surface, on the other, or with no selectivity. It was right for 22 of 50 published cases (44%), where always saying “no selectivity” is right for 25. Of the 25 selective cases it got 6 and had 3 backwards, and it called 9 of the other 25 selective. Where all the functionals agreed it was right for 19 of 38. On 24 further cases it got 11, as does that same guess. This tests the slabs, the energies and that rule together, and says nothing of any one energy's accuracy. The simpler comparisons of rates that are given here weren't tested themselves, and neither they nor the methods' agreement should be read as a forecast of whether or where a film grows. Each surface is one small, ideal patch, which is taken to stay as it is. A rate is that of the most reactive site that was found, however scarce, so a face with few such sites can seem as reactive as one with many. Steps, grain boundaries, dirt, later reactions, the precursor's decomposition in the gas and the growth of nuclei are left out, so a ratio of first steps' rates isn't a film's selectivity. This method's transition states missed our check against measurements: r²SCAN+rVV10 put 18 of 19, mostly of small molecules on silicon and metals, lower against the gas than experiments do, and was off by 0.38 eV on average (76% of their mean size, or 3.7 decades in a rate at 250 °C), and rev-vdW-DF2 by 0.30 eV (59%). A second check judged r²SCAN+rVV10's mean errors by pass marks that we fixed beforehand. Its measurements are mostly of small molecules, and its desorptions mostly of weakly bound ones, near 200 K. The 55 free-energy barriers to desorption from metals were 22% off, mostly too high, which passes, but is no better than guessing one value for all (rev-vdW-DF2 was 30% off, mostly too low, and misses). Without Au and Ag r²SCAN+rVV10's error is 32%, which would miss. The 31 on bare oxides and graphite were 18% off, which passes (rev-vdW-DF2 was 29% off, and misses). The 20 prefactors of desorption were 1.5 decades off, mostly too high, which only just passes, but is no better than guessing one value for all. The 16 free-energy barriers to a first reaction on metals were 26% off, mostly too low, which misses (rev-vdW-DF2 was 26% off, mostly too low, and misses). The 14 free-energy barriers to a layer's decomposition on metals were 51% off, mostly too high, which misses, and is no better than guessing one value for all (rev-vdW-DF2 was 50% off, and misses). The worst was four times too high, in a perfect layer that left its fragments no free site, and 3 more layers gave no value. The 10 chances that a precursor reacts at a collision were 4.2 decades off, too high in 8, which misses, and is no better than guessing one value for all (rev-vdW-DF2 was 4.0 decades off, too high in 8, and misses). About half of those references are our estimates from the dose that saturates a face, whereas the calculation is for its best site. The 12 chances that H₂ or CH₄ reacts at a collision with a metal were 1.6 decades off, too high in 12, which passes (rev-vdW-DF2 was 1.0 decades off, too high in 10, and passes). The 43 full layers' densities were 27% off, which misses. On metals the outcome was right for 42 of 43 molecules that react on heating, and 18 of 27 that leave whole, which misses. Another 5 of its slowest cases hadn't ended. No rate was checked for a precursor of Mo, Ru or Hf, on a native oxide, or for any precursor on a layer. The Si₃N₄ slab isn't in its lowest form. The values here count from the slab as it was prepared, unless they say otherwise.", "definitions": "Energies are electronic ones, in eV, with no zero-point term. A binding energy, a top and a reaction energy count from the surface and the molecule apart, and are negative where they lie lower. A reaction's top is its highest saddle, or what stands in for one, and its products may lie higher still. Its barrier is that top above the whole molecule's bound state, as it's given. No barrier was searched between that state and the gas or a path's start, so the desorption barrier is taken as the binding's size. A reaction's values are those of the site where its path was followed, and its product may lie lower at another. A table of the fastest reaction's rates takes each method's own fastest at each temperature. Where an earlier saddle is given, though, it does lie between the gas and the bound state, and the top is the highest after it. But on a layer each reaction's way in from the gas was followed too, and gives the top where it's the harder step. A layer's loss counts from the intact layer, with any co-reactant apart. It's that of one of the better-held molecules, so a weaker one may go sooner, and the last ones later. A method that has no value for it is given r²SCAN+rVV10's in the fates. Those and the uptakes are a freshly dosed layer's, before any co-reactant. A star marks what is bound to the surface, and ·H a molecule or ligand that has taken up a hydrogen.", "rates": {"about": "Rates are by transition-state theory, from each named method's energies on r²SCAN+rVV10's structures, with a value for each temperature. The spread is the range of the methods' logarithms. rev-vdW-DF2 and optB88-vdW are close kin, so their agreement shows little. Gases are ideal, with their translation, rigid rotation, symmetry number and spin. Calculated vibrations are r²SCAN+rVV10's harmonic ones, of the whole molecule and of the surface's light atoms that it engages. A small imaginary one counts as real, and any under 50 cm⁻¹ is raised to that. Vibrations from the clean face are r²SCAN+rVV10's harmonic ones for the same sort of state without the inhibitor, so they leave out any entropy that crowding takes. Estimated vibrations come from a rule of ours, which turns a gas's rigid motions into soft vibrations and is fitted to calculated ones, so their prefactors are only typical ones. On 919 calculated states, most of them outside that fit, it misses the free energy's thermal part by 12% on average (about 13-fold in a rate at 280 °C), and by far more with bulky ligands, so it's shifted to match a like calculated state where there is one. Every site is taken to cover 0.2 nm², to match the calculated one, to ignore its neighbours and to trap each molecule that strikes it while it's empty. Desorption follows from that by detailed balance. Where an earlier saddle lies between the gas and the bound molecule, desorption has to cross that too. “At once” marks a constant over kT/h, about 10¹³ s⁻¹, where this theory fails and no spread is given. A reaction's rate is how fast an unreacted site is converted for good, if that were its only reaction. A product can fall back until its by-product leaves, or until a further step uses it up, which is assumed to take a second. Only the time that a site spends unreacted is counted, so a rate can exceed that step's. A layer's group that leaves as a molecule counts as lost only once it's in the gas. The rate includes the wait for a molecule, so it can't exceed the collisions, and methods that all reach that limit may still differ on the barrier. Tunnelling, other conformers and a weakly bound molecule's free gliding are left out, so the spread isn't the whole error. These are single steps on an ideal face, and not rates of growth.", "celsius": [150, 250, 350], "pressures_Pa": {"precursor": 10, "inhibitor": 100}}, "surfaces": {"W(110)": {"is": "bare W(110)", "work_function_eV": {"r²SCAN+rVV10": 4.99}}, "Si₃N₄": {"is": "amorphous Si₃N₄ with 4.3 NH₂ and 4.3 NH per nm²", "note": "This is one patch of 1.2 nm² of one glass, whose sites differ from each other and from other patches'. Its top has tetrahedra that share an edge, which may be unusually reactive.", "slab's_band_edges_from_the_vacuum_eV": {"r²SCAN+rVV10": {"highest_filled": -4.53, "lowest_empty": -0.76}, "HSE06-D3(BJ)": {"highest_filled": -5.15, "lowest_empty": -0.75}}}}, "precursor_on_the_clean_surfaces": {"W(110)": {"cell": "1.13 nm², 64 atoms before the gas, 3×3 k-points and 510 eV", "whole_molecule": {"held_by": "4 bonds between its Hf and the face's W and 3 bonds between its Cl and the face's W", "shortest_distances_Å": {"its Hf to the face's W": 2.76, "its Cl to the face's W": 2.51}, "its_most_stretched_bond": "Hf–Cl, by 10%", "bader_charge_of_the_bound_molecule_e": -0.65, "binding_energy_eV": {"r²SCAN+rVV10": -3.09, "rev-vdW-DF2": -2.74, "optB88-vdW": -2.7, "spread": "0.39 eV (13%)"}, "vibrations": "calculated", "desorption": {"log10_prefactor_per_second_at_250_C": 17.4, "log10_rate_constant_per_second": {"r²SCAN+rVV10": [-18.1, -11.3, -6.7], "rev-vdW-DF2": [-14.0, -8.0, -3.9], "optB88-vdW": [-13.5, -7.6, -3.6], "spread": [4.6, 3.7, 3.1]}}}, "fastest_reaction_by_r²SCAN+rVV10_at_250_C": {"equation": "HfCl₄ → HfCl₃* + Cl*", "doubts": ["Some of these results are doubtful; see the notes after them."], "sort": "scission of its Hf–Cl bond", "lengths_at_its_top_Å": {"Hf–Cl, parting": 3.27}, "bader_charge_of_the_gas's_atoms_at_its_end_e": -1.16, "reaction_energy_eV": {"rev-vdW-DF2": -2.66, "optB88-vdW": -2.48}, "vibrations": "calculated", "log10_prefactor_per_second_at_250_C": 12.2, "notes_on_the_results": {"doubts": ["By r²SCAN+rVV10 at 250 °C its product mostly falls back, so its rate rests on the assumed further step, and would be higher if that is quicker, as when its parts move apart on the metal or one of them desorbs."]}}}, "Si₃N₄": {"cell": "1.16 nm², 105 atoms before the gas, 1×1 k-points and 510 eV", "whole_molecule": {"held_by": "2 bonds between its Hf and the face's N and 1 hydrogen bond between its Cl and the face's H", "shortest_distances_Å": {"its Hf to the face's N": 2.32, "its Cl to the face's H": 2.37}, "its_most_stretched_bond": "Hf–Cl, by 7%", "bader_charge_of_the_bound_molecule_e": -0.2, "binding_energy_eV": {"r²SCAN+rVV10": -2.08, "rev-vdW-DF2": -1.84, "optB88-vdW": -2.03, "HSE06-D3(BJ)": -2.35, "ωB97M-V": -2.29, "spread": "0.51 eV (25%)"}, "vibrations": "calculated", "desorption": {"log10_prefactor_per_second_at_250_C": 17.7, "log10_rate_constant_per_second": {"r²SCAN+rVV10": [-5.6, -1.1, 1.9], "rev-vdW-DF2": [-2.8, 1.1, 3.8], "optB88-vdW": [-5.0, -0.7, 2.3], "HSE06-D3(BJ)": [-8.9, -3.8, -0.3], "ωB97M-V": [-8.2, -3.2, 0.1], "spread": [6.1, 4.9, 4.1]}}}, "fastest_reaction_by_r²SCAN+rVV10_at_250_C": {"equation": "N–H* + HfCl₄ → N–HfCl₃* + HCl", "sort": "exchange of its Cl with the face's N–H", "lengths_at_its_top_Å": {"N–H, parting": 1.52, "Hf–Cl, parting": 4.18, "Hf–N, forming": 2.13}, "reaction_energy_with_the_by_product_in_the_gas_eV": {"r²SCAN+rVV10": -0.81, "rev-vdW-DF2": -0.64, "optB88-vdW": -0.76, "HSE06-D3(BJ)": -1.02, "ωB97M-V": -0.99, "spread": "0.38 eV (47%)"}, "desorption_barrier_of_the_by_product_eV": {"r²SCAN+rVV10": 0.48, "rev-vdW-DF2": 0.44, "optB88-vdW": 0.48, "HSE06-D3(BJ)": 0.49, "ωB97M-V": 0.37, "spread": "0.12 eV (25%)"}, "vibrations": "calculated", "log10_prefactor_per_second_at_250_C": 12.0}}}, "inhibitor_on_the_clean_surfaces": {"W(110)": {"cell": "1.13 nm², 64 atoms before the gas, 3×3 k-points and 510 eV", "whole_molecule": {"held_by": "2 bonds between its Cl and the face's W", "shortest_distances_Å": {"its Cl to the face's W": 2.73}, "bader_charge_of_the_bound_molecule_e": -0.06, "binding_energy_eV": {"r²SCAN+rVV10": -0.84, "rev-vdW-DF2": -0.68, "optB88-vdW": -0.72, "spread": "0.16 eV (19%)"}, "vibrations": "calculated", "desorption": {"log10_prefactor_per_second_at_250_C": 16.3, "log10_rate_constant_per_second": {"r²SCAN+rVV10": [7.4, 9.2, 10.3], "rev-vdW-DF2": [9.3, 10.7, 11.6], "optB88-vdW": [8.8, 10.2, 11.2], "spread": [1.9, 1.5, 1.3]}}}, "fastest_reaction_by_r²SCAN+rVV10_at_250_C": {"equation": "SiMe₂Cl₂ → SiC₂H₆* + Cl* + Cl*, in which further bonds part too", "doubts": ["Some of these results are doubtful; see the notes after them."], "sort": "scission of its Si–Cl bond", "lengths_at_its_top_Å": {"Si–Cl, parting": 2.16}, "bader_charge_of_the_gas's_atoms_at_its_end_e": -1.5, "reaction_energy_eV": {"r²SCAN+rVV10": -3.67, "rev-vdW-DF2": -3.18, "optB88-vdW": -2.98, "spread": "0.69 eV (19%)"}, "vibrations": "calculated", "log10_prefactor_per_second_at_250_C": 12.1, "notes_on_the_results": {"doubts": ["Bonds other than its own changed too, and the energies include that.", "Its reaction energy is that of a lower form of the product, to which no way was calculated."]}}, "other_reactions": [{"equation": "SiMe₂Cl₂ → SiC₂H₆* + Cl* + Cl*", "doubts": ["Some of these results are doubtful; see the notes after them."], "r²SCAN+rVV10": {"reaction_energy_eV": -3.71}, "notes_on_the_results": {"doubts": ["Its reaction energy is that of a lower form of the product, to which no way was calculated."]}}]}, "Si₃N₄": {"cell": "1.16 nm², 105 atoms before the gas, 1×1 k-points and 510 eV", "whole_molecule": {"held_by": "1 bond between its Si and the face's N and 4 hydrogen bonds between its Cl and the face's H", "shortest_distances_Å": {"its Si to the face's N": 1.84, "its Cl to the face's H": 2.4}, "its_most_stretched_bond": "Si–Cl, by 15%", "bader_charge_of_the_bound_molecule_e": -0.04, "binding_energy_eV": {"r²SCAN+rVV10": -0.58, "rev-vdW-DF2": -0.52, "optB88-vdW": -0.68, "HSE06-D3(BJ)": -0.78, "ωB97M-V": -0.69, "spread": "0.26 eV (45%)"}, "vibrations": "calculated", "desorption": {"log10_prefactor_per_second_at_250_C": 12.4, "log10_rate_constant_per_second": {"r²SCAN+rVV10": [5.2, 6.6, 7.5], "rev-vdW-DF2": [5.5, 6.8, 7.7], "optB88-vdW": [5.6, 6.9, 7.8], "HSE06-D3(BJ)": [4.6, 6.1, 7.1], "ωB97M-V": [4.8, 6.3, 7.2], "spread": [1.0, 0.8, 0.7]}}}, "fastest_reaction_by_r²SCAN+rVV10_at_250_C": {"equation": "N–H* + SiMe₂Cl₂ → N–SiMe₂Cl* + HCl", "sort": "exchange of its Cl with the face's N–H", "lengths_at_its_top_Å": {"N–H, parting": 1.44, "Si–Cl, parting": 3.31, "Si–N, forming": 1.74}, "earlier_saddle_on_the_way_to_the_bound_molecule_eV": {"r²SCAN+rVV10": 0.03, "rev-vdW-DF2": 0.06, "optB88-vdW": -0.1, "HSE06-D3(BJ)": -0.12, "ωB97M-V": -0.05, "spread": "0.18 eV"}, "reaction_energy_with_the_by_product_in_the_gas_eV": {"r²SCAN+rVV10": -0.2, "rev-vdW-DF2": -0.2, "optB88-vdW": -0.33, "HSE06-D3(BJ)": -0.39, "ωB97M-V": -0.32, "spread": "0.19 eV (95%)"}, "desorption_barrier_of_the_by_product_eV": {"r²SCAN+rVV10": 1.05, "rev-vdW-DF2": 0.95, "optB88-vdW": 1.01, "HSE06-D3(BJ)": 1.12, "ωB97M-V": 1.0, "spread": "0.17 eV (16%)"}, "vibrations": "calculated and estimated", "log10_prefactor_per_second_at_250_C": 13.5, "notes_on_the_results": {"doubts": ["Bonds other than its own changed too, and the energies include that.", "The bound molecule, or a like form of it, lies on its path, past a saddle at +0.03 eV in r²SCAN+rVV10. That saddle counts in the rate from the gas and in desorption, though another way in might be lower. The top that is given is the highest after it, and its vibrations are estimated.", "At its path's end the HCl has given its proton to another atom, so its desorption energy includes its forming again."]}}, "other_reactions": [{"equation": "SiMe₂Cl₂ → SiC₂H₆Cl* + Cl*", "r²SCAN+rVV10": {"reaction_energy_eV": -0.83}, "notes_on_the_results": {"doubts": ["At 250 °C its product mostly falls back."]}}]}}, "inhibitor_layers": {"W(110)": {"form": "a layer of SiC₂H₆ and Cl from SiMe₂Cl₂, held by Si–W bonds (SiMe₂Cl₂ → SiC₂H₆* + 2 Cl*)", "doubts": ["Some of these results are doubtful; see the notes after them."], "molecules_in_the_cell": 3, "molecules_per_nm2": 2.0, "height_Å": 4.5, "bonds_to_the_face_of_its_largest_fragment": {"Si–W": {"for_each_molecule": 3.0, "mean_Å": 2.66}, "C–W": {"for_each_molecule": 0.3, "mean_Å": 2.61}}, "share_of_the_face_hidden_from_above": 0.83, "widest_opening_from_above_Å": 2.4, "widest_opening_with_one_missing_Å": 4.2, "energy_of_adding_the_first_eV": {"r²SCAN+rVV10": -3.56, "rev-vdW-DF2": -3.16, "optB88-vdW": -3.0, "spread": "0.56 eV (16%)"}, "loss_by_heat": {"equation": "C₂H₆Si* → CH₃* + CH₃Si*", "doubts": ["Only the scission of one of each molecule's Si–C bonds was searched. Its other bonds may part far sooner.", "Some of these results are doubtful; see the notes after them."], "reaction_energy_eV": {"r²SCAN+rVV10": -0.12, "rev-vdW-DF2": -0.08, "optB88-vdW": -0.06, "spread": "0.06 eV (50%)"}, "vibrations": "calculated and estimated", "log10_rate_of_crossing_its_top_per_molecule_per_second": {"r²SCAN+rVV10": [8.1, 9.1, 9.8], "rev-vdW-DF2": [8.8, 9.7, 10.2], "optB88-vdW": [8.9, 9.7, 10.3], "spread": [0.8, 0.6, 0.5]}, "notes_on_the_results": {"doubts": ["By r²SCAN+rVV10 at 250 °C its product mostly falls back, so its rate of crossing is an upper limit on its decomposing by this path.", "In C₂H₆Si* → CH₃* + CH₃Si* nothing was followed to the gas. Its products lie where the path ended, which may be far above their lowest places. So the molecule may decompose nearly as fast as it crosses that top."]}}, "notes_on_the_results": {"doubts": ["The program warned of the cell with 2 molecules (density in vacuum).", "The program warned of the cell with 3 molecules (density in vacuum).", "The program warned of the cell with 4 molecules (density in vacuum).", "The program warned of the layer with a hole (density in vacuum)."]}}, "Si₃N₄": {"form": "a layer of SiC₂H₆Cl from SiMe₂Cl₂, held by Si–N bonds, in place of some of the face's H (SiMe₂Cl₂ + H* → SiC₂H₆Cl* + HCl)", "molecules_in_the_cell": 3, "molecules_per_nm2": 2.6, "height_Å": 3.3, "bonds_to_the_face": {"Si–N": {"for_each_molecule": 1.0, "mean_Å": 1.71}}, "share_of_the_face_hidden_from_above": 0.76, "widest_opening_from_above_Å": 4.3, "widest_opening_with_one_missing_Å": 4.8, "face's_protons_left_in_the_cell": {"N–H": 12}, "energy_of_adding_the_first_eV": {"r²SCAN+rVV10": -0.2, "rev-vdW-DF2": -0.19, "optB88-vdW": -0.33, "HSE06-D3(BJ)": -0.38, "ωB97M-V": -0.32, "spread": "0.19 eV (95%)"}, "loss_by_heat": {"equation": "C₂H₇ClNSi* + H* → C₂H₈ClNSi", "doubts": ["Some of these results are doubtful; see the notes after them."], "reaction_energy_with_the_by_product_in_the_gas_eV": {"r²SCAN+rVV10": 3.49, "rev-vdW-DF2": 3.16, "optB88-vdW": 3.45, "HSE06-D3(BJ)": 3.7, "ωB97M-V": 3.75, "spread": "0.59 eV (17%)"}, "vibrations": "calculated", "log10_rate_per_molecule_per_second": {"r²SCAN+rVV10": [-21.2, -13.5, -8.3], "rev-vdW-DF2": [-17.4, -10.4, -5.7], "optB88-vdW": [-20.8, -13.1, -8.0], "HSE06-D3(BJ)": [-23.8, -15.6, -10.1], "ωB97M-V": [-24.4, -16.1, -10.4], "spread": [7.0, 5.7, 4.7]}, "notes_on_the_results": {"doubts": ["The layer is crowded, in that its weakest molecule gains 0.4 eV less than a lone one in r²SCAN+rVV10. Any one molecule's loss can relieve that, so a fast loss may only thin the layer."]}}}}, "precursor_on_a_full_layer": {"W(110)": {"note": "These take the layer as given, though r²SCAN+rVV10 doesn't show it to stay at 150 or 250 or 350 °C.", "cell": "1.48 nm², with 117 atoms in the slab and its layer, 2×2 k-points and a cutoff of 510 eV", "doubts": ["Some of these results are doubtful; see the notes after them."], "whole_molecule": {"held_by": "bonding of its Hf to an inhibitor's Cl and bonding of its Cl to the face's W", "shortest_distances_Å": {"its Cl to the face's W": 2.52, "its Hf to an inhibitor's Cl": 2.56}, "height_of_its_Hf_above_the_undisturbed_layer's_highest_heavy_atom_Å": 0.4, "bader_charge_of_the_bound_molecule_e": -0.1, "binding_energy_eV": {"r²SCAN+rVV10": -1.15, "rev-vdW-DF2": -0.94, "optB88-vdW": -1.15, "spread": "0.21 eV (18%)"}, "vibrations": "estimated", "desorption": {"log10_prefactor_per_second_at_250_C": 18.3, "log10_rate_constant_per_second": {"r²SCAN+rVV10": [5.3, 7.8, 9.5], "rev-vdW-DF2": [7.8, 9.9, 11.2], "optB88-vdW": [5.3, 7.8, 9.5], "spread": [2.5, 2.1, 1.7]}}}, "notes_on_the_results": {"doubts": ["The search moved inhibitors by up to 2.4 Å across the face, and the energies include that. No barrier to those moves was calculated, so the layer may block more than this shows."]}}, "Si₃N₄": {"cell": "1.16 nm², with 132 atoms in the slab and its layer, 1×1 k-points and a cutoff of 510 eV", "whole_molecule": {"held_by": "bonding of its Hf to an inhibitor's Cl", "shortest_distances_Å": {"its Hf to an inhibitor's Cl": 2.82}, "height_of_its_Hf_above_the_undisturbed_layer's_highest_heavy_atom_Å": 1.5, "bader_charge_of_the_bound_molecule_e": -0.08, "binding_energy_eV": {"r²SCAN+rVV10": -0.69, "rev-vdW-DF2": -0.52, "optB88-vdW": -0.73, "HSE06-D3(BJ)": -0.75, "ωB97M-V": -0.79, "spread": "0.27 eV (39%)"}, "vibrations": "estimated", "desorption": {"log10_prefactor_per_second_at_250_C": 19.5, "log10_rate_constant_per_second": {"r²SCAN+rVV10": [11.2, 12.8, "at once"], "rev-vdW-DF2": ["at once", "at once", "at once"], "optB88-vdW": [10.7, 12.4, "at once"], "HSE06-D3(BJ)": [10.4, 12.2, "at once"], "ωB97M-V": [10.0, 11.8, 13.1]}}}, "fastest_reaction_by_r²SCAN+rVV10_at_250_C": {"equation": "N–H* + HfCl₄ → N–HfCl₃* + HCl", "sort": "exchange of its Cl with the face's N–H", "lengths_at_its_top_Å": {"N–H, parting": 1.43, "Hf–Cl, parting": 3.41, "Hf–N, forming": 2.16}, "reaction_energy_with_the_by_product_in_the_gas_eV": {"r²SCAN+rVV10": 0.23, "rev-vdW-DF2": 0.43, "optB88-vdW": 0.28, "HSE06-D3(BJ)": -0.05, "ωB97M-V": -0.03, "spread": "0.48 eV (209%)"}, "desorption_barrier_of_the_by_product_eV": {"r²SCAN+rVV10": 0.34, "rev-vdW-DF2": 0.32, "optB88-vdW": 0.37, "HSE06-D3(BJ)": 0.36, "ωB97M-V": 0.33, "spread": "0.05 eV (15%)"}, "vibrations": "calculated and from the clean face and estimated", "log10_prefactor_per_second_at_250_C": 13.1}, "other_reactions": [{"equation": "N–[C₂H₆ClSi]* + HfCl₄ → N–HfCl₃* + [C₂H₆ClSi]Cl, where the inhibitor's group is in square brackets", "doubts": ["Its way in between the inhibitors wasn't followed all the way from the gas, and may have a higher point."], "r²SCAN+rVV10": {"reaction_energy_with_the_by_product_in_the_gas_eV": 0.68}}]}}, "precursor_on_a_layer_with_one_molecule_missing": {"W(110)": {"note": "These take the layer as given, though r²SCAN+rVV10 doesn't show it to stay at 150 or 250 or 350 °C.", "cell": "1.48 nm², with 106 atoms in the slab and its layer, 2×2 k-points and a cutoff of 510 eV", "doubts": ["Some of these results are doubtful; see the notes after them."], "not_searched": ["No further reaction was searched, since in the learned potential the precursor reacts freely with the face itself."], "whole_molecule": {"held_by": "bonding of its Hf to the face's W and bonding of its Cl to the face's W", "shortest_distances_Å": {"its Cl to the face's W": 2.51, "its Hf to the face's W": 2.79}, "height_of_its_Hf_above_the_undisturbed_layer's_highest_heavy_atom_Å": -1.2, "bader_charge_of_the_bound_molecule_e": -0.71, "binding_energy_eV": {"r²SCAN+rVV10": -2.94, "rev-vdW-DF2": -2.61, "optB88-vdW": -2.69, "spread": "0.33 eV (11%)"}, "vibrations": "estimated", "desorption": {"log10_prefactor_per_second_at_250_C": 18.3, "log10_rate_constant_per_second": {"r²SCAN+rVV10": [-15.9, -9.4, -4.9], "rev-vdW-DF2": [-12.1, -6.3, -2.3], "optB88-vdW": [-13.0, -7.0, -3.0], "spread": [3.8, 3.1, 2.6]}}}, "other_reactions": [{"equation": "HfCl₄ → its products* (Hf–Cl parted)", "doubts": ["Some of these results are doubtful; see the notes after them."], "r²SCAN+rVV10": {"reaction_energy_eV": -2.19}, "notes_on_the_results": {"doubts": ["No barrier was found.", "At 250 °C its product mostly falls back.", "That nothing hinders its way from the gas is the learned potential's finding alone."]}}], "notes_on_the_results": {"doubts": ["The search moved inhibitors by up to 3.1 Å across the face, and the energies include that. No barrier to those moves was calculated, so the layer may block more than this shows."]}}, "Si₃N₄": {"cell": "1.16 nm², with 123 atoms in the slab and its layer, 1×1 k-points and a cutoff of 510 eV", "whole_molecule": {"held_by": "bonding of its Hf to the face's N and hydrogen bonding of its Cl to the face's H", "shortest_distances_Å": {"its Cl to the face's H": 2.13, "its Hf to the face's N": 2.34}, "height_of_its_Hf_above_the_undisturbed_layer's_highest_heavy_atom_Å": -0.4, "bader_charge_of_the_bound_molecule_e": -0.12, "binding_energy_eV": {"r²SCAN+rVV10": -1.68, "rev-vdW-DF2": -1.39, "optB88-vdW": -1.63, "HSE06-D3(BJ)": -1.93, "ωB97M-V": -1.85, "spread": "0.54 eV (32%)"}, "vibrations": "estimated", "desorption": {"log10_prefactor_per_second_at_250_C": 18.8, "log10_rate_constant_per_second": {"r²SCAN+rVV10": [-1.2, 2.6, 5.2], "rev-vdW-DF2": [2.2, 5.4, 7.5], "optB88-vdW": [-0.6, 3.1, 5.6], "HSE06-D3(BJ)": [-4.3, 0.2, 3.1], "ωB97M-V": [-3.3, 1.0, 3.8], "spread": [6.5, 5.2, 4.4]}}}, "other_reactions": [{"equation": "N–[C₂H₆ClSi]* + HfCl₄ → N–HfCl₃* + [C₂H₆ClSi]Cl, where the inhibitor's group is in square brackets", "doubts": ["Some of these results are doubtful; see the notes after them."], "r²SCAN+rVV10": {"reaction_energy_with_the_by_product_in_the_gas_eV": 0.46}, "notes_on_the_results": {"doubts": ["Its saddle wasn't followed down to the reactants and the products.", "In the learned potential its products didn't keep the equation's bonds while they lay together on the surface, so only their energy apart is given."]}}]}}, "comparison": {"about": "These are calculated steps on ideal slabs, and no forecast of whether or where a film grows, even where the methods agree. A rule that we built on such steps called 22 of 50 published cases of selective deposition rightly (44%), where always saying “no selectivity” gets 25. What follows comes from the same states as the rates above. The precursor's uptake is how often an empty site gains it for at least a second. Where the bound molecule stays that long, every collision is assumed to count, less any that a calculated saddle before that state turns back. Otherwise it's the collisions times the chance of its likeliest reaction that leaves its central atom there. It has a range where a product can fall back or carry that atom off, or where the whole molecule, if it ignored its neighbours, would fill most sites but leaves within a second, as the further step that uses that state up takes a second or no time. Where r²SCAN+rVV10 has a by-product leave within that second, its calculated exit is the further step, and gives no range. By our own criterion the inhibitor stays where a lone molecule takes the layer's form within 100 s at 100 Pa, and then can't return to the gas within a second. A form that loses an H to a metal, or an acidic one to a bare metallic nitride's N or a metal's adsorbed O (whose hop to the metal is assumed), stays instead unless it's over 0.2 eV uphill in free energy, with that H adsorbed or gone as H₂ at 0.1 Pa, and always where we lack the H's energy. The layer is then taken to be complete, unless heat removes one of its molecules, or takes one over the top of a scission on a metal (other than a β hydrogen's), within a second, which may only thin it, and the precursor then has no rate. Nor has it where a form that wouldn't last crosses such a top, or loses one of two fragments other than H, sooner than it returns to the gas. Otherwise, where no form stays the surface is taken to be clean, though a few molecules may still break there, and where only another form does, whose layer wasn't calculated, the precursor has no rate. A layer is full by our own cut-off on what a further molecule gains, and a missing molecule's site is as it was before the inhibitor came. Further bonds, cross-links and reactions of a molecule's leftover ligands are left out, and only a few sorts of loss were searched. A form that has given off a by-product is assumed not to return, though on a hydroxylated oxide it might, by taking a neighbouring OH's proton.", "the_inhibitor's_fate": {"W(110)": {"note": "These leave out a possible way of decomposing, which wasn't searched.", "r²SCAN+rVV10": ["thins or decomposes", "thins or decomposes", "thins or decomposes"], "rev-vdW-DF2": ["thins or decomposes", "thins or decomposes", "thins or decomposes"], "optB88-vdW": ["thins or decomposes", "thins or decomposes", "thins or decomposes"]}, "Si₃N₄": {"r²SCAN+rVV10": ["stays", "stays", "stays"], "rev-vdW-DF2": ["stays", "stays", "stays"], "optB88-vdW": ["stays", "stays", "stays"], "HSE06-D3(BJ)": ["stays", "stays", "stays"], "ωB97M-V": ["stays", "stays", "stays"]}}, "log10_of_the_precursor's_uptake_on_W(110)_over_that_on_Si₃N₄": {"without the inhibitor": {"r²SCAN+rVV10": [0.0, 0.0, 0.0], "rev-vdW-DF2": [0.0, 0.0, 0.0], "optB88-vdW": [0.0, 0.0, 0.0], "spread": [0.0, 0.0, 0.0]}}, "at_250_C": {"the inhibitor": "By r²SCAN+rVV10, on W(110) the inhibitor thins or decomposes, and on Si₃N₄ it stays. On W(110) heat breaks up a better-held molecule of the layer in very roughly 10^-9 s (C₂H₆Si* → CH₃* + CH₃Si*, -0.1 eV), though its fragments may rejoin. What that leaves can differ from the calculated gap. On Si₃N₄ each of its molecules keeps a reactive group on its Si, whose further reactions are left out. On Si₃N₄ no rate is given for the layer's loss by H₂O.", "without the inhibitor": "By r²SCAN+rVV10, on W(110) the precursor binds by 3.1 eV and stays, and is assumed to be taken up at every collision, which is an upper limit, as any barrier on its way in is left out. On Si₃N₄ the precursor binds by 2.1 eV and stays, and is assumed to be taken up at every collision, which is an upper limit, as any barrier on its way in is left out. Its calculated uptake is within tenfold on the two by all 3 methods. It's over 1 s⁻¹ on both by all 3 methods."}}}